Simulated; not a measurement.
{"formula": "Mg3FeAl8Si10O36", "space_group": "C2", "property": "surface energy and band edges", "of": {"face": "(1 1 1)", "terminations": ["half a plane of O, with MgSiO at 0.57 Å, SiO at 0.80 Å, O at 0.98 Å, 4 O at 1.31 Å and Al3Si at 1.55 Å beneath it as cut", "half a plane of O, with MgSiO at 0.59 Å, SiO at 0.77 Å, O at 0.99 Å, 4 O at 1.31 Å and Al3SiO at 1.56 Å beneath it as cut"]}, "method": {"name": "r²SCAN+U (U = 2.5 eV on Fe) on a slab", "program": "dft"}, "notes": ["The cut leaves half of one plane on each side, and a face that ends in a whole plane can have very different values.", "The slab's two sides differ, so its energy and stress are their means, and any pair of numbers is in the order of the terminations.", "With a U, the d or f electrons at a face may have several states, and no other was sought.", "The slab is bare and stoichiometric. A learned potential (PET-OMat) chose its cut.", "The remaining notes are on the crystal's structure and ground state.", "In our tests on oxides, the gap in r²SCAN with a U missed measured ones by 0.5 eV on average, and was about as often too wide as too narrow.", "r²SCAN+U can choose the wrong magnetic order, or give one to a crystal that really has none."], "caution": "Some of these results are doubtful; see the notes after them.", "values": {"mean_surface_energy_J_per_m2": null, "ionisation_energy_eV": null, "electron_affinity_eV": null}, "structure": {"cell": {"a": 9.755, "b": 17.137, "c": 9.352, "beta": 89.9}, "sites": [["Mg", "2a", 0, 0.0002, 0], ["Mg", "2a", 0, 0.3251, 0], ["Mg", "2b", 0, 0.3253, 0.5], ["Fe", "2b", 0, -0.0002, 0.5], ["Al", "4c", 0.1917, 0.2133, 0.7506], ["Al", "4c", 0.1923, 0.1122, 0.2495], ["Al", "4c", 0.247, 0.412, 0.5005], ["Al", "4c", 0.2508, 0.4122, 1.0003], ["Si", "2a", 0, 0.1627, 0], ["Si", "2b", 0, 0.1645, 0.5], ["Si", "4c", 0.0789, 0.4699, 0.7518], ["Si", "4c", 0.0779, 0.8543, 0.2496], ["Si", "4c", 0.236, 0.5274, 0.2486], ["Si", "4c", 0.2378, 0.7979, 0.7497], ["O", "4c", 0.0773, 0.4998, 0.2438], ["O", "4c", 0.0803, 0.8278, 0.7485], ["O", "4c", 0.0831, 0.1004, 0.0993], ["O", "4c", 0.083, 0.2263, 0.6002], ["O", "4c", 0.0838, 0.2252, 0.9016], ["O", "4c", 0.0864, 0.1026, 0.4031], ["O", "4c", 0.1006, 0.415, 0.61], ["O", "4c", 0.1039, 0.4147, 0.8922], ["O", "4c", 0.1023, 0.9097, 0.1091], ["O", "4c", 0.1055, 0.9073, 0.3928], ["O", "4c", 0.1876, 0.539, 0.7502], ["O", "4c", 0.1835, 0.7838, 0.2473], ["O", "4c", 0.1895, 0.3362, 0.1089], ["O", "4c", 0.188, 0.3354, 0.392], ["O", "4c", 0.1889, 0.9888, 0.8917], ["O", "4c", 0.1972, 0.9887, 0.6077], ["O", "4c", 0.2514, 0.6189, 0.2497], ["O", "4c", 0.2478, 0.706, 0.7515]], "relaxed_in": "r²SCAN+U (U = 2.5 eV on Fe)", "starting_structure": "a calculated one from the Materials Project", "slab": {"atoms": 174, "thickness_A": 18.9, "surface_cell": {"a": 9.86, "b": 13.5, "gamma": 69.1}}}, "ground_state": {"method": "r²SCAN+U", "program": "dft", "energy_above_hull_meV_per_atom": 3, "magnetic_order": "ferromagnetic", "kind_of_order_is_decided_in_this_method": false}, "notes_on_the_results": {"notes": ["Those differ slightly, which adds to the error of any difference between the runs, and can by itself fail a check.", "As cut, the slab has an electric field inside, from a polar cut or from charge that passes between its sides, and it wasn't relaxed. Another termination of this face needn't have one. Such a field tilts a slab's levels, and makes its energy depend on its thickness. So its figures are unreliable, and none is given as a value.", "The cut breaks 3.2 Al–O (1.76 to 1.78 Å), 3.2 Si–O (1.62 to 1.64 Å) and 1.6 Mg–O (2.09 to 2.11 Å) bonds per nm², for the two new faces together.", "The remaining notes are on the crystal's structure and ground state.", "The magnetic order is undecided, since the lowest states are too close to rank with confidence. The spins lie 9.4 Å or more apart and hardly couple, so they would be paramagnetic at all but the lowest temperatures."], "on_the_method": {"known_error": "None applies, since it gives no value."}}, "run_times": {"this_property": ["The learned potential PET-OMat, first guess at the structure, which DFT may not use (58 atoms): 18 s on 4 vCPUs (AMD EPYC).", "The learned potential PET-OMat, screening and relaxations of candidate slabs, 10 runs: from 7 s (at most 96 atoms) to 21 min (at most 200 atoms, 12 faces) on 16 vCPUs, summing to 40 min.", "r²SCAN+U single point, 20 runs (spin-polarised): from 21 s (58 atoms, 3×3×3 k-mesh) to 69 min (290 atoms, 6 k-points, cell with vacuum) on 16 vCPUs, summing to 3.3 h.", "r²SCAN+U single point, 6 runs (spin-polarised, cell with vacuum): from 19 min (174 atoms, 24 k-points) to 2.6 h (290 atoms, 24 k-points) on 32 vCPUs, summing to 5.7 h.", "r²SCAN+U relaxation in a fixed cell, with its SCF unconverged (174 atoms, 2 k-points, spin-polarised, cell with vacuum, 5 steps): 64 min on 32 vCPUs (Intel Xeon).", "r²SCAN+U relaxation in a fixed cell (174 atoms, 2 k-points, spin-polarised, cell with vacuum, 24 steps): 7.8 h on 32 vCPUs (Intel Xeon).", "r²SCAN+U relaxation in a fixed cell, 5 runs (spin-polarised): from 64 s (58 atoms, 24 k-points, 5 steps) to 8.2 min (174 atoms, 6 k-points, cell with vacuum, 11 steps) on 16 vCPUs, summing to 19 min.", "r²SCAN+U single point, with its SCF unconverged, 2 runs (290 atoms, 6 k-points, spin-polarised, cell with vacuum): 2.1 to 2.9 h each on 32 vCPUs (Intel Xeon).", "r²SCAN+U single point, out of memory (290 atoms, 6 k-points, spin-polarised, cell with vacuum): 53 s on 32 vCPUs (Intel Xeon).", "r²SCAN+U single point with band energies, 3 runs (spin-polarised): from 22 s (58 atoms, 12 k-points, bands at 1 k-point) to 14 min (174 atoms, 9 k-points, bands at 14 k-points, cell with vacuum) on 16 vCPUs (Intel Xeon), summing to 15 min.", "HSE06 single point with band energies (58 atoms, 8 k-points, bands at 1 k-point, spin-polarised): 2.1 min on 32 vCPUs (Intel Xeon).", "Together these used 705 vCPU-hours.", "These runs were for 7 cuts of its faces together."]}}